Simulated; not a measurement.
{"formula": "Sc2In4O9", "space_group": "P-3c1", "property": "point defect", "of": {"defect": "Mg on Sc's site"}, "method": {"name": "DD-RSH-CAM supercell at one k-point, with the atoms held where r²SCAN left them after a search in PBEsol, and corrected for its size", "program": "VASP 6.6.1, with our DFT code for the band gap and the permittivities, and pydefect 0.10.1 for the correction", "known_error": "Four deep acceptors' levels were 0.4 to 1.2 eV deeper than measured."}, "notes": ["Charges from +1 to −1 were calculated, in a supercell of 120 atoms whose images lie 10.9 Å apart. There, at one mean-value k-point, away from Γ, VASP relaxed twelve defect structures with PBEsol, and then, with r²SCAN, the best at each charge that the defect held. A relaxation stops, often at its first step in the second functional, once it is predicted to gain under 4 meV more in the first or 8 meV in the second, and that gain is counted. One that runs out of steps may have up to 50 meV left. The size correction (after Kumagai and Oba) uses a static permittivity of 13.3 to 15.8 by axis.", "VASP then ran DD-RSH-CAM on four of the defect's structures and on the perfect cell, with the atoms held. Those are the states that were stable in r²SCAN or might become so, and the hybrid hasn't tested any other charge. The valence-band top is the perfect cell's highest level, moved by r²SCAN's step from its k-point to the true top, and the gap of 5.1 eV is DD-RSH-CAM's by our DFT code. DD-RSH-CAM's share of exact exchange falls from 100% at short range to 23% at long range, which is the inverse of the crystal's electronic permittivity, and is half way between at 0.3 Å.", "This Mg has no valence electron left to give once the defect's charge is −1, so at +1 the further holes are on the host's atoms. Only the nearest neighbours are listed, so longer bonds may be left out.", "The remaining notes are on the crystal's structure and ground state.", "The gap in r²SCAN is typically 20 to 30% too narrow, by our tests."], "caution": "Some of these results are doubtful; see the notes after them.", "values": {"host_band_gap_eV": 5.05, "stable_charges": [1, 0, -1], "further_charges_may_be_stable": true, "transition_levels": [{"charges": "+1/0", "above_valence_band_eV": 0.57, "below_conduction_band_eV": 4.48}, {"charges": "0/-1", "above_valence_band_eV": 1.73, "below_conduction_band_eV": 3.33}]}, "structure": {"cell": {"a": 5.441, "c": 14.524}, "sites": [["Sc", "4c", 0, 0, 0.1448], ["In", "4d", "1/3", "2/3", 0.0233], ["In", "4d", "1/3", "2/3", 0.3096], ["O", "6f", 0.2903, 0, 0.25], ["O", "12g", 0.0359, 0.3604, 0.9161]], "relaxed_in": "r²SCAN", "starting_structure": "a calculated one from the Alexandria database"}, "ground_state": {"method": "r²SCAN", "program": "our DFT code", "energy_above_hull_meV_per_atom": 41, "magnetic_order": "none"}, "notes_on_the_results": {"notes": ["As the Fermi level rises through the gap, the defect's charge goes from +1 to 0, then −1. (+1/0) lies 0.57 eV above the valence-band top and 4.48 eV below the conduction-band bottom. (0/−1) lies 1.73 eV above the valence-band top and 3.33 eV below the conduction-band bottom.", "Counting from the valence-band top, the study from r²SCAN's energies, in HSE06's gap of 4.0 eV, has (0/−1) at 0.89 eV. That puts (0/−1) 3.12 eV below HSE06's conduction-band bottom. That study's energy at a charge of 0 isn't plain r²SCAN's, whose self-interaction tends to spread a carrier. The trapped hole's energy is taken from its orbital, as calculated in the same structure without that carrier.", "At a charge of −1, it has 6 O at 2.07 to 2.21 Å, where Sc had 6 O at 2.07 to 2.20 Å. At a charge of 0, with one unpaired electron and 84% of the atoms' spin on one O, it has 6 O at 2.05 to 2.20 Å, where Sc had 6 O at 2.07 to 2.20 Å. At a charge of +1, it has 5 O at 1.91 to 2.31 Å, where Sc had 6 O at 2.07 to 2.20 Å (of which 1 O is now 2.53 Å away), and lies 0.5 Å off the site, and one O atom has moved 1.3 Å off its site, and two O have formed a bond of 1.55 Å.", "At a charge of +1, DD-RSH-CAM leaves a force of 1.5 eV/Å, net of any in the perfect cell, on an atom, so that state might gain up to some tenths of an eV by relaxing. With self-interaction taken out, the study in r²SCAN traps a hole 0.89 eV from the valence-band top, at a charge of 0. Methods can differ by half an eV or more on such a carrier, even on one structure.", "No starting structure put a second hole into the first one's distortion, so a state with two may lie lower than any here, which would deepen its level or add one.", "In the study in r²SCAN, the last hole at a charge of +1 is bound hardly more deeply, if at all, than one that traps itself in the perfect crystal, which gains 0.29 eV with its self-interaction avoided. So it may belong or pass to the host, and that charge may not be stable. In our tests on nine oxides of Zn, Cd or main-group metals, DD-RSH-CAM's gap was always wider than the measured one, by 0.7 eV on average. So this gap may be too wide, and levels may lie nearer one edge or both than is given."]}, "run_times": {"this_property": ["Our DFT code, r²SCAN DFPT permittivity and Born charges with their ground state (30 atoms, 36 k-points, further k-points of its own for the field's response): 37 s on 16 vCPUs (AMD EPYC).", "Our DFT code, RPA@r²SCAN dielectric matrix at one q-point with its ground state (30 atoms, 4 k-points, 1,553 empty bands, 150 eV screening cutoff): 59 s on 16 vCPUs (AMD EPYC).", "Our DFT code, DD-RSH-CAM single point (30 atoms, 36 k-points): 61 s on 16 vCPUs (Intel Xeon 6975P-C).", "Our DFT code, DD-RSH-CAM's screened stand-in single point with band energies (30 atoms, 36 k-points, bands at 2 k-points): 2.9 min on 16 vCPUs (Intel Xeon).", "Our DFT code, r²SCAN single point (30 atoms, 36 k-points): 14 s on 4 vCPUs (Intel Xeon).", "Our DFT code, HSE06 single point with band energies (30 atoms, 36 k-points, bands at 2 k-points): 3.5 min on 16 vCPUs (Intel Xeon).", "Our DFT code, r²SCAN single point with band energies (30 atoms, 54 k-points, bands at 4 k-points): 11 s on 4 vCPUs (Intel Xeon 6975P-C).", "Our DFT code, r²SCAN DFPT Γ-point phonons, permittivity and Born charges with their ground state (30 atoms, 36 k-points, further k-points of its own for the field's response): 2.0 min on 16 vCPUs (Intel Xeon).", "pydefect, finite-size charge corrections, 22 runs: 2 to 7 s each on 4 vCPUs, summing to 66 s.", "Its runs, timed or not, include those on the perfect crystal, and the semilocal search for the defect's structures."]}}